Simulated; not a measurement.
{"formula": "InSnAsSe", "space_group": "P3m1", "property": "band gap", "method": {"name": "HSE06, without phonons or spin–orbit coupling, but for the values that name the coupling", "program": "dft"}, "notes": ["HSE06's band edges were sought on its k-mesh, at points where the ground state's bands lie at or near their edges, and where its own levels pointed to a narrower gap. So a place that symmetry doesn't fix is usually taken from those bands, and is only rough.", "The change that spin–orbit coupling makes to the gap is from HSE06 made self-consistent with it.", "In our tests on 16 gaps under 4 eV, HSE06 with the coupling was 0.2 eV narrower than measured on average, and it can be 1 eV narrower in an ionic crystal.", "Coordinates of k are in the reciprocal axes of the conventional cell."], "values": {"band_gap_eV": 0.53, "gap_type": "indirect", "valence_top_at": "near k = (0.05, 0.03, 0.49)", "conduction_bottom_at": "A", "least_direct_gap_eV": 0.61, "least_direct_gap_at": "A", "band_gap_with_spin_orbit_eV": 0.47, "least_direct_gap_with_spin_orbit_eV": 0.59}, "structure": {"cell": {"a": 4.059, "c": 8.163}, "sites": [["In", "1a", 0, 0, 0], ["Sn", "1a", 0, 0, 0.3441], ["As", "1b", "1/3", "2/3", 0.4923], ["Se", "1c", "2/3", "1/3", 0.8485]], "relaxed_in": "r²SCAN+rVV10", "starting_structure": "a calculated one from the Alexandria database"}, "ground_state": {"method": "r²SCAN+rVV10", "program": "dft", "energy_above_hull_meV_per_atom": 67, "band_gap_eV": 0.34, "band_gap_with_spin_orbit_eV": 0.29, "magnetic_order": "none"}, "notes_on_the_results": {"notes": ["At their nearest, the two edges' k-points lie 0.13 Å⁻¹ apart."], "on_the_method": {"known_error": "In our tests on 27 semiconductors to which it gave under 1 eV, HSE06 missed the measured gap by 0.2 eV on average."}}, "run_times": {"this_property": ["HSE06 single point with band energies, 2 runs (4 atoms): 9 s (36 k-points, bands at 2 k-points) and 30 s (196 k-points, bands at 5 k-points) on 16 vCPUs (AMD EPYC).", "HSE06+SOC single point with band energies (4 atoms, 36 k-points, bands at 2 k-points): 51 s on 16 vCPUs (AMD EPYC).", "Together these used 24 vCPU-minutes."]}}